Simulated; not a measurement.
{"formula": "Ba2GdO4", "space_group": "I4/mmm", "property": "Mössbauer parameters", "of": {"nucleus": "155Gd"}, "method": {"name": "r²SCAN", "program": "dft", "known_error": "In our tests its isomer shifts missed 17 measured ones by 0.02 mm/s on average, of a range of 0.7."}, "notes": ["The parameters are for atoms at rest. Velocities are for the γ ray of 86.5 keV. The coupling is eQVzz, for the ground level's tabulated quadrupole moment Q of +1270 mb (Stone, IAEA, INDC(NDS)-0833, 2021).", "The isomer shift is against a source in SmPd₃, from the density at the nucleus by a straight line that is fitted to the measured shifts of 17 sites. Thirteen of those sites are in closely related silicides, and none is in an oxide. In our tests on three metals, Vzz was 0.4 to 1.6 times the measured one.", "Spin–orbit coupling is left out, which can move the gradients at and beside Gd. In our tests it moved some heavy elements' by next to nothing, and Bi's in Bi₂Se₃ by over half.", "The gradients are those of the magnetic state, whose order, uneven filling of the orbitals or slight distortion can give a site a gradient or an asymmetry that the structure's symmetry forbids.", "The remaining notes are on the crystal's structure and ground state.", "Without a U, r²SCAN can turn an insulating oxide or halide with moments into a metal.", "r²SCAN can choose the wrong magnetic order in a metal."], "values": {"sites": {"Gd": {"isomer_shift_mm_per_s": 0.07, "quadrupole_coupling_mm_per_s": 3.2, "Vzz_1e21_V_per_m2": 7.28, "asymmetry": 0, "Vzz_axis": "along c (towards a neighbouring O)"}}}, "structure": {"cell": {"a": 4.391, "c": 13.448}, "sites": [["Ba", "4e", 0, 0, 0.3551], ["Gd", "2a", 0, 0, 0], ["O", "4c", 0, 0.5, 0], ["O", "4e", 0, 0, 0.1676]], "relaxed_in": "r²SCAN", "starting_structure": "a calculated one from the Alexandria database"}, "ground_state": {"method": "r²SCAN", "program": "dft", "energy_above_hull_meV_per_atom": 86, "magnetic_order": "ferromagnetic"}, "notes_on_the_results": {"notes": ["No hyperfine field is given, since in our tests at Eu and Gd its contact part was 3 to 8 times the whole measured field."]}, "run_times": {"this_property": ["r²SCAN single point with electric field gradients, 2 runs (7 atoms, spin-polarised): 24 s (1,600 k-points) and 38 s (3,087 k-points) on 16 vCPUs (AMD EPYC)."]}}